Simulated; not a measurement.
{"film": "amorphous In–Ga–Zn oxide (In:Ga:Zn = 2:1:1)", "defect": "one added H", "series": "Added H atoms in amorphous In–Ga–Zn oxide (In:Ga:Zn = 2:1:1), from site to site", "method": "Plane-wave PAW DFT in our DFT code, at the one k-point (¼, ¼, ¼) and at the film's own fixed lattice. r²SCAN found the structures, with the middle of a smooth cutoff at 330 eV in the searches and then at 540 eV. HSE06, DD-PBE0 and HISS are single points at those structures, at 510 eV. DD-PBE0 has 1/ε∞ = 0.267 of exact exchange, by the film's calculated ε∞, and HISS is a double range-separated hybrid. An even number of electrons was relaxed without spin, and then tested for a lower magnetic state in r²SCAN, but in the hybrids only at saddles with a narrow gap. \"HSE06, relaxed\" is no single point, but has each structure converged again in HSE06. At each charge DFT relaxed starting structures about the site, and for a full shell that stayed there a learned potential proposed more. The lowest form at the site was taken, which needn't be the lowest in the cell. Where hops were searched, it then settled, step by step, into any lower minimum that it reaches with its electrons kept, either over less than 0.2 eV or, if that minimum is no hop away, by a way no higher than its lowest hop. Values are for the settled form unless they say otherwise. H was searched throughout one sphere, of radius 3.5 Å about an O, so its forms lie at different places. At +1 it's a hydroxyl. At −1 it was searched as H⁻ on metal, and separately as a hydroxyl beside two electrons that metals trap within 4.2 Å of the H, and a level takes the lower of those in each method unless it says otherwise. That second search mostly began by drawing two metals together as the O between them made way. It had no learned potential, hops or settling, so how fast its form arises is unknown, and charge 0 wasn't started from it. A hop moves an O or H by over 1.5 Å to another site, or changes what an H is bonded to. It keeps any trapped electrons at every minimum and saddle on its way, and in r²SCAN has a barrier back of at least 0.15 eV. Its barrier is r²SCAN's highest saddle over the start, with no zero-point energy or correction for images. Where it has several, those within 0.1 eV of that one were tested too, and some lower ones, as where its prefactor is large. Its rate adds the waiting time over any of them that lengthens the wait by a quarter or more in some method. An untested one may still be the slowest. A rate is along that one way, and counts no time in any minimum but the start. A hop's end may fall further. A single hop may be undone, so these aren't the activation energies of diffusion. Climbing-image nudged elastic bands (NEBs) ran towards the likeliest neighbouring minima. A saddle was sought at each hump, and any that converged was relaxed down both sides, until saddles, or NEBs with no hump, joined the two ends, or a few rounds had run. The lowest hops found are given, with each sort of end in turn. Rates are from harmonic transition-state theory with quantum modes and no thermal expansion, times Skodje and Truhlar's tunnelling factor for a parabolic barrier. A prefactor is one saddle's rate divided by exp(−barrier/kT), so it includes the zero-point energy, which the barrier leaves out. Every method's rate has r²SCAN's prefactor, in which any other mode within 15 cm⁻¹ of zero counts as 15. The modes are the whole cell's, at the lower cutoff. Structures and charges are r²SCAN's. In, Ga and Zn count as bonded to O within 2.65, 2.35 and 2.5 Å, and to H within 2.45, 2.2 and 2.25. A bond to O is broken or made if it passes that by 0.15 Å on both sides. Coordinates are in Å from the O, the vacant site, the H or the middle of two H.", "film's_making": "The film is modelled by 8 cubic, periodic and stoichiometric cells of 171 atoms, with no surface and no hydrogen of their own. A learned potential cooled each from a melt, at 10 K/ps from 1,900 to 700 K, at no pressure. r²SCAN relaxed the cells to zero pressure, though a cube keeps a shear stress of about 1 GPa, and aged them: it put a vacancy (neutral, and +2) or a proton at each O, or a hydride beside each metal atom, relaxed, undid that and relaxed again, and kept any form that was over 0.04 eV lower with no O–O or metal–metal bond. A wider search can still find lower ones. A sputtered or ALD film isn't made so, and its structure may differ.", "known_errors": "At 34 sites r²SCAN's search was repeated with twice the effort and another seed. Of their 50 lowest barriers, 37 stayed within 0.05 eV. The rest moved by a median of 24%, and three several-fold, mostly as the defect began in another form. At the full cutoff and with opposite finite differences, 12 hops' r²SCAN prefactors moved by 0.08 of a decade (root mean square; 20%), but the harmonic approximation itself wasn't tested. Converged again in cells eight times as large, in r²SCAN at the lower cutoff, 61 barriers moved by 0.10 eV (root mean square; 12% of their mean), and most where the defect rearranges the film widely. Nine more had saddles whose filled level lay over r²SCAN's conduction edge or within 0.3 eV of it, and at least four of those ionised. Even with their electrons kept at the defect, the nine fell by 25% on average (17% in HSE06 at those structures), and two by over 75%. At the same structures, 31 r²SCAN barriers differed in VASP by 0.05 eV (root mean square; 6%). Against the RPA at the same structures, 36 barriers of defects with H were on average 12% lower in r²SCAN, and 7 to 8% in HSE06 and DD-PBE0, while HISS's scattered by 12%. For 24 of bare vacancies, the root mean square difference was 5% in HSE06 and DD-PBE0, 10% in r²SCAN and 14% in HISS. ", "lab_check": "We found no measurement of single hops in a film, or of H⁻'s, so only H⁺'s long-range diffusion was tested. For H⁺ in crystalline In₂O₃, HSE06's diffusivity at 450 °C was 6 times the measured one, within our bar of 30 times, but its activation energy was 44% (0.21 eV) too high, which misses our bar of 25%. In amorphous InGaZnO₄, HSE06's diffusivity (a geometric mean of eight cells) was off from four measured ones by a factor of 12 (from the logarithms' root mean square), within the bar of 30, being about 12 times too low at 100 °C and 19 times too high at 400. Its activation energy was 54% (0.44 eV) over the slope through those four, which misses the bar of 25%, and the other methods' were 46 to 68% over. The search was widened after the first comparison, in which HSE06 had a factor of 14 and 61%. The four are from one study, by way of a later paper's figure, of films rich in H whose ratio we took to be 1:1:1, and don't lie on one line: deuterium's slope up to 200 °C is 0.89 eV, and H's from 300 °C is 1.29. In crystalline ZnO, where we set no bar as measured slopes disagree, HSE06's diffusivity at 300 °C was about 85 times two measured ones, which traps may lower. Models of films' anneals and transistors' drift that were built on like calculations have missed their tests against measurements.", "cell": {"atoms": "In36 Ga18 Zn18 O99", "side_Å": 13.0, "film's_density_g/cm³": 6.1}, "site": "cell 6, site 131, an O that was chosen at random, apart from its cell's others", "charges": [{"charge": "+1", "start": {"hydrogen_is": "a hydroxyl", "hydrogen": [{"nearest_O_Å": 0.989, "next_O_Å": 1.81, "between_those_O_Å": 2.79, "nearest_O's_metals": "In at 2.25 Å (6 O), In at 2.29 Å (6 O), In at 2.38 Å (5 O)", "Bader_charge_e": 0.6}]}, "search": "43 relaxations at neighbouring places, 94 NEBs and 88 saddles", "hops": [{"hop": "the proton moves to another O", "saddles_on_the_way": 3, "H_moves_Å": [1.51], "film's_change": {"furthest_move": "O by 1.16 Å", "move_over_0.5_Å": "4 O, 2 In and 1 Zn", "bonds_broken": "7 In–O and 1 Zn–O", "bonds_made": "3 In–O and 1 Zn–O"}, "saddle": {"its_unstable_mode_moves_most": "H", "hydrogen": [{"nearest_O_Å": 1.18, "next_O_Å": 1.26, "between_those_O_Å": 2.41, "nearest_O's_metals": "In at 2.08 Å (5 O), In at 2.08 Å (5 O)", "Bader_charge_e": 0.61}], "atoms_within_3.5_Å_of_the_moving_H_xyz": "H 0.00 0.00 0.00; O -0.61 -0.53 0.86; O 0.76 0.79 -0.62; In -0.90 1.45 1.43; In 2.42 -0.63 -0.57; O 1.28 -2.54 -0.28; O -1.55 0.21 -2.43; In 0.45 0.43 -2.90; O -2.66 1.38 0.18; In -2.40 -1.57 0.98; Ga -0.51 -2.97 -0.88; O 0.30 0.92 3.16; In 0.72 3.17 -0.92; O -0.08 3.30 0.99; O 3.16 -0.05 1.39; Ga -2.67 1.43 -1.70", "imaginary_wavenumber_cm⁻¹": 849}, "end": {"hydrogen_is": "a hydroxyl", "hydrogen": [{"nearest_O_Å": 0.981, "next_O_Å": 1.96, "between_those_O_Å": 2.94, "nearest_O's_metals": "In at 2.09 Å (5 O), In at 2.16 Å (6 O)", "Bader_charge_e": 0.6}]}, "end_over_the_start_eV": {"r²SCAN": 0.39, "HSE06": 0.3, "DD-PBE0": 0.29, "HISS": 0.14}, "barrier_eV": {"r²SCAN": 0.64, "HSE06": 0.61, "DD-PBE0": 0.61, "HISS": 0.56, "HSE06, relaxed": 0.6}, "barrier's_range_across_methods": {"eV": 0.09, "percent_of_their_mean": 14}, "zero-point_change_eV": -0.08, "other_saddles_that_slow_it": [{"over_r²SCAN's_highest_eV": {"r²SCAN": -0.11, "HSE06": -0.11, "DD-PBE0": -0.12, "HISS": -0.15}, "imaginary_wavenumber_cm⁻¹": 49, "zero-point_change_eV": 0.03, "prefactor_THz": {"100 °C": 2.1, "250 °C": 2.5, "400 °C": 2.8}}], "rates": {"100 °C": {"prefactor_THz": 72.0, "log10_of_the_rate_per_second": {"r²SCAN": 4.9, "HSE06": 5.4, "DD-PBE0": 5.4, "HISS": 6.2, "HSE06, relaxed": 5.4}, "range_in_decades": 1.3, "H's_rate_over_D's": 2.7}, "250 °C": {"prefactor_THz": 26.0, "log10_of_the_rate_per_second": {"r²SCAN": 6.9, "HSE06": 7.3, "DD-PBE0": 7.3, "HISS": 7.9, "HSE06, relaxed": 7.4}, "range_in_decades": 0.9, "H's_rate_over_D's": 2.0}, "400 °C": {"prefactor_THz": 15.0, "log10_of_the_rate_per_second": {"r²SCAN": 8.1, "HSE06": 8.4, "DD-PBE0": 8.4, "HISS": 8.8, "HSE06, relaxed": 8.4}, "range_in_decades": 0.7, "H's_rate_over_D's": 1.7}}, "notes": ["At the end, relaxing in HSE06 led to another structure, with a move of 0.6 Å, so that has no value.", "Its rates, and H's over D's (in r²SCAN), count the other saddle given too, while the barrier and the prefactor beside them are those of r²SCAN's highest alone. A height over it is from single points at both saddles, as the search left them, with spin tested only at a narrow gap. Relaxed HSE06 takes HSE06's."]}, {"hop": "the proton moves to another O", "saddles_on_the_way": 1, "H_moves_Å": [2.84], "film's_change": {"furthest_move": "Zn by 0.86 Å", "move_over_0.5_Å": "1 Zn and 2 O", "bonds_broken": "2 In–O and 1 Zn–O", "bonds_made": "2 Zn–O"}, "saddle": {"its_unstable_mode_moves_most": "H", "hydrogen": [{"nearest_O_Å": 1.203, "next_O_Å": 1.26, "between_those_O_Å": 2.43, "nearest_O's_metals": "Ga at 1.93 Å (4 O), Zn at 2.11 Å (4 O), In at 2.40 Å (6 O)", "Bader_charge_e": 0.6}], "atoms_within_3.5_Å_of_the_moving_H_xyz": "H 0.00 0.00 0.00; O 0.42 0.82 -0.78; O -0.27 -0.56 1.10; In -0.35 1.99 1.18; Zn 2.31 0.83 0.15; In 1.04 -2.23 1.08; Ga -0.05 1.00 -2.65; O 0.96 -2.61 -0.97; O 2.76 -1.04 0.37; In -0.87 -2.22 -1.90; O 1.68 2.15 1.47; O -2.57 -1.70 -0.72; In -1.69 -0.54 2.81; O -1.62 2.95 -0.06; O -0.81 -0.59 -3.22; O -1.15 1.41 2.98", "imaginary_wavenumber_cm⁻¹": 1016}, "end": {"hydrogen_is": "a hydroxyl", "hydrogen": [{"nearest_O_Å": 0.969, "next_O_Å": 2.5, "between_those_O_Å": 3.35, "nearest_O's_metals": "Ga at 1.95 Å (4 O), In at 2.25 Å (5 O)", "Bader_charge_e": 0.57}]}, "end_over_the_start_eV": {"r²SCAN": 0.2, "HSE06": 0.19, "DD-PBE0": 0.18, "HISS": 0.1}, "barrier_eV": {"r²SCAN": 0.69, "HSE06": 0.79, "DD-PBE0": 0.81, "HISS": 0.97, "HSE06, relaxed": 0.8}, "barrier's_range_across_methods": {"eV": 0.28, "percent_of_their_mean": 34}, "zero-point_change_eV": -0.16, "rates": {"100 °C": {"prefactor_THz": 3400.0, "log10_of_the_rate_per_second": {"r²SCAN": 6.2, "HSE06": 4.8, "DD-PBE0": 4.6, "HISS": 2.5, "HSE06, relaxed": 4.8}, "range_in_decades": 3.7, "H's_rate_over_D's": 5.3}, "250 °C": {"prefactor_THz": 800.0, "log10_of_the_rate_per_second": {"r²SCAN": 8.3, "HSE06": 7.3, "DD-PBE0": 7.1, "HISS": 5.6, "HSE06, relaxed": 7.2}, "range_in_decades": 2.7, "H's_rate_over_D's": 3.1}, "400 °C": {"prefactor_THz": 400.0, "log10_of_the_rate_per_second": {"r²SCAN": 9.4, "HSE06": 8.7, "DD-PBE0": 8.5, "HISS": 7.4, "HSE06, relaxed": 8.6}, "range_in_decades": 2.1, "H's_rate_over_D's": 2.4}}, "notes": ["At the end, relaxing in HSE06 led to another structure, with a move of 0.8 Å, so that has no value."]}, {"hop": "the proton moves to another O", "saddles_on_the_way": 2, "H_moves_Å": [2.27], "film's_change": {"furthest_move": "In by 1.13 Å", "move_over_0.5_Å": "1 In, 5 O, 1 Zn and 1 Ga", "bonds_broken": "5 In–O and 1 Zn–O", "bonds_made": "3 In–O and 1 Zn–O"}, "saddle": {"its_unstable_mode_moves_most": "H", "hydrogen": [{"nearest_O_Å": 1.187, "next_O_Å": 1.26, "between_those_O_Å": 2.38, "nearest_O's_metals": "Ga at 1.87 Å (4 O), In at 2.11 Å (5 O), In at 2.26 Å (6 O)", "Bader_charge_e": 0.61}], "atoms_within_3.5_Å_of_the_moving_H_xyz": "H 0.00 0.00 0.00; O 0.12 0.81 -0.86; O -0.40 -1.09 0.48; In -0.68 -1.10 -1.78; Ga -1.04 2.14 -0.25; Ga 1.12 -2.29 0.56; O 1.36 -1.86 -1.35; O -0.86 2.02 1.59; In 2.10 1.26 -1.44; In -0.81 -0.99 2.56; O -2.66 1.25 -0.50; O 2.36 1.67 0.90; O 0.89 -0.05 3.11", "imaginary_wavenumber_cm⁻¹": 806}, "end": {"hydrogen_is": "a hydroxyl", "hydrogen": [{"nearest_O_Å": 0.998, "next_O_Å": 1.7, "between_those_O_Å": 2.57, "nearest_O's_metals": "Ga at 2.00 Å (5 O), In at 2.15 Å (5 O), In at 2.35 Å (6 O)", "Bader_charge_e": 0.62}]}, "end_over_the_start_eV": {"r²SCAN": 0.93, "HSE06": 0.86, "DD-PBE0": 0.86, "HISS": 0.77, "HSE06, relaxed": 0.85}, "barrier_eV": {"r²SCAN": 1.1, "HSE06": 1.07, "DD-PBE0": 1.08, "HISS": 1.06, "HSE06, relaxed": 1.06}, "barrier's_range_across_methods": {"eV": 0.04, "percent_of_their_mean": 4}, "zero-point_change_eV": -0.08, "rates": {"100 °C": {"prefactor_THz": 100.0, "log10_of_the_rate_per_second": {"r²SCAN": -0.9, "HSE06": -0.5, "DD-PBE0": -0.5, "HISS": -0.3, "HSE06, relaxed": -0.3}, "range_in_decades": 0.5, "H's_rate_over_D's": 3.9}, "250 °C": {"prefactor_THz": 42.0, "log10_of_the_rate_per_second": {"r²SCAN": 3.0, "HSE06": 3.3, "DD-PBE0": 3.3, "HISS": 3.4, "HSE06, relaxed": 3.4}, "range_in_decades": 0.4, "H's_rate_over_D's": 2.6}, "400 °C": {"prefactor_THz": 26.0, "log10_of_the_rate_per_second": {"r²SCAN": 5.2, "HSE06": 5.4, "DD-PBE0": 5.4, "HISS": 5.5, "HSE06, relaxed": 5.5}, "range_in_decades": 0.3, "H's_rate_over_D's": 2.2}}}], "notes": ["The search ended while the defect was still finding lower forms, so few of this one's hops were tried."]}, {"charge": "−1", "start": {"hydrogen_is": "H on metal", "hydrogen": [{"nearest_O_Å": 2.414, "its_metals": "Ga at 1.54 Å (3 O), In at 2.32 Å (6 O)", "Bader_charge_e": -0.38}]}, "search": "22 relaxations at neighbouring places, 21 NEBs and 27 saddles", "ionising": "It can give electrons to the conduction band, as it becomes a hydroxyl. In r²SCAN the lowest such way found has its top 0.83 eV over the start. That is only an upper bound, and has no rate, since the band lies well over its true edge at this k-point. That way is lower than any hop that was found at this charge, so in r²SCAN it would probably ionise first.", "hops": [{"hop": "H moves among the metals", "saddles_on_the_way": 2, "H_moves_Å": [3.32], "film's_change": {"furthest_move": "O by 1.02 Å", "move_over_0.5_Å": "3 O and 1 Zn", "bonds_broken": "1 In–O and 2 Zn–O", "bonds_made": "2 Ga–O and 2 Zn–O"}, "saddle": {"its_unstable_mode_moves_most": "H", "hydrogen": [{"nearest_O_Å": 2.436, "its_metals": "In at 1.93 Å (5 O), In at 2.37 Å (5 O)", "Bader_charge_e": -0.5}], "atoms_within_3.5_Å_of_the_moving_H_xyz": "H 0.00 0.00 0.00; In -0.70 1.77 0.35; In 1.99 0.17 -1.27; O 0.63 1.79 -1.53; O 1.18 -1.91 -1.07; O -2.02 0.54 1.57; O -1.06 -2.50 0.27; In -2.59 -0.97 0.32; O 0.29 1.63 2.29; In 0.89 -2.51 1.04; Ga -0.64 -2.31 -1.63; O 1.15 -1.16 2.59; In -0.80 -0.40 2.96; O 3.01 0.59 0.62; O -2.59 2.05 -0.73; O -2.54 -1.65 -1.73", "imaginary_wavenumber_cm⁻¹": 146}, "end": {"hydrogen_is": "H on metal", "hydrogen": [{"nearest_O_Å": 2.351, "its_metals": "In at 1.82 Å (5 O), In at 2.08 Å (5 O)", "Bader_charge_e": -0.4}]}, "end_over_the_start_eV": {"r²SCAN": 0.71, "HSE06": 0.52, "DD-PBE0": 0.51, "HISS": 0.45, "HSE06, relaxed": 0.55}, "barrier_eV": {"r²SCAN": 0.9, "HSE06": 0.8, "DD-PBE0": 0.8, "HISS": 0.9, "HSE06, relaxed": 0.85}, "barrier's_range_across_methods": {"eV": 0.11, "percent_of_their_mean": 13}, "zero-point_change_eV": -0.05, "rates": {"100 °C": {"prefactor_THz": 4.0, "log10_of_the_rate_per_second": {"r²SCAN": 0.5, "HSE06": 1.8, "DD-PBE0": 1.8, "HISS": 0.4, "HSE06, relaxed": 1.2}, "range_in_decades": 1.4, "H's_rate_over_D's": 1.8}, "250 °C": {"prefactor_THz": 2.7, "log10_of_the_rate_per_second": {"r²SCAN": 3.8, "HSE06": 4.8, "DD-PBE0": 4.7, "HISS": 3.7, "HSE06, relaxed": 4.3}, "range_in_decades": 1.0, "H's_rate_over_D's": 1.5}, "400 °C": {"prefactor_THz": 2.2, "log10_of_the_rate_per_second": {"r²SCAN": 5.6, "HSE06": 6.4, "DD-PBE0": 6.3, "HISS": 5.6, "HSE06, relaxed": 6.0}, "range_in_decades": 0.8, "H's_rate_over_D's": 1.4}}}, {"hop": "from H on metal to a hydroxyl", "saddles_on_the_way": 1, "H_moves_Å": [1.91], "film's_change": {"furthest_move": "Zn by 0.72 Å", "move_over_0.5_Å": "1 Zn", "bonds_broken": "1 In–O and 1 Zn–O", "bonds_made": "2 Zn–O"}, "saddle": {"its_unstable_mode_moves_most": "H", "hydrogen": [{"nearest_O_Å": 1.283, "next_O_Å": 2.7, "between_those_O_Å": 3.34, "nearest_O's_metals": "Zn at 2.06 Å (4 O), In at 2.21 Å (5 O), In at 2.23 Å (6 O), In at 2.62 Å (6 O)", "Bader_charge_e": 0.05}], "atoms_within_3.5_Å_of_the_moving_H_xyz": "H 0.00 0.00 0.00; O -1.25 -0.17 0.24; Ga 1.46 -0.81 0.43; In -0.38 0.48 -2.15; In -0.64 0.31 2.30; O 0.30 2.30 -1.39; O 0.89 -1.28 2.23; In -1.34 -2.38 -0.10; O 0.95 -2.55 -0.22; O -0.73 -1.67 -2.21; Zn -2.93 1.03 0.24; O 1.87 -0.31 -2.64; O 0.96 1.40 2.86; O 3.20 -0.40 1.03; O -2.48 0.39 -2.42", "imaginary_wavenumber_cm⁻¹": 1257}, "end": {"hydrogen_is": "a hydroxyl", "hydrogen": [{"nearest_O_Å": 0.991, "next_O_Å": 2.74, "between_those_O_Å": 3.03, "nearest_O's_metals": "Zn at 2.15 Å (5 O), In at 2.23 Å (5 O), In at 2.25 Å (6 O)", "Bader_charge_e": 0.44}], "trapped_electrons": {"of_the_highest_filled_level": "Ga with 3 O has 26% (and gains 0.86 e)"}}, "end_over_the_start_eV": {"r²SCAN": 0.92, "HSE06": 0.82, "DD-PBE0": 0.85, "HISS": 1.04, "HSE06, relaxed": 0.87}, "barrier_eV": {"r²SCAN": 1.2, "HSE06": 1.21, "DD-PBE0": 1.23, "HISS": 1.4, "HSE06, relaxed": 1.25}, "barrier's_range_across_methods": {"eV": 0.19, "percent_of_their_mean": 15}, "zero-point_change_eV": -0.08, "rates": {"100 °C": {"prefactor_THz": 460.0, "log10_of_the_rate_per_second": {"HSE06": -1.6, "DD-PBE0": -2.0, "HISS": -4.2, "HSE06, relaxed": -2.3}, "range_in_decades": 2.6, "H's_rate_over_D's": 3.7}, "250 °C": {"prefactor_THz": 160.0, "log10_of_the_rate_per_second": {"HSE06": 2.6, "DD-PBE0": 2.3, "HISS": 0.7, "HSE06, relaxed": 2.1}, "range_in_decades": 1.8, "H's_rate_over_D's": 2.3}, "400 °C": {"prefactor_THz": 100.0, "log10_of_the_rate_per_second": {"HSE06": 5.0, "DD-PBE0": 4.8, "HISS": 3.6, "HSE06, relaxed": 4.6}, "range_in_decades": 1.4, "H's_rate_over_D's": 1.9}}, "notes": ["At the saddle, in r²SCAN, the highest filled level lies over the conduction edge or within 0.3 eV of it, so in a larger cell the band may take its electrons.", "At the end, in r²SCAN, the highest filled level lies over the conduction edge or within 0.3 eV of it, so in a larger cell the band may take its electrons."]}]}], "note_on_the_runs": "A run of rough relaxations has up to four, with the time of all and the steps of the longest.", "run_times": ["rough r²SCAN relaxations of a search, in our DFT code, 15 runs (172 atoms): 145 to 828 s each on 8 vCPUs (AMD EPYC).", "rough r²SCAN bands, with their saddles and descents, in our DFT code, 115 runs (172 atoms): 91 to 2,354 s each on 8 vCPUs (AMD EPYC, Intel Xeon).", "rough r²SCAN relaxations of a search, in our DFT code, 4 runs (172 atoms): 222 to 690 s each on 4 vCPUs (AMD EPYC).", "r²SCAN saddle search and single point, in our DFT code, 6 runs (172 atoms): 221 to 298 s each on 8 vCPUs (AMD EPYC).", "single points in HSE06, DD-PBE0, HISS, with the search for lower states, in our DFT code, 7 runs (172 atoms): 40 to 65 s each on one H100.", "HSE06 saddle search and single point, in our DFT code, 4 runs (172 atoms): 33 to 46 s each on one H100.", "r²SCAN relaxation and single point, in our DFT code, 5 runs (172 atoms): 210 to 336 s each on 8 vCPUs (AMD EPYC, Intel Xeon).", "HSE06 relaxation and single point, in our DFT code, 3 runs (172 atoms): 23 to 33 s each on one H100.", "the whole cell's rough r²SCAN force constants, by finite differences, in our DFT code, 5 runs (172 atoms): 207 to 232 s each on one H100.", "single points in HSE06, DD-PBE0, HISS, with the search for lower states, in our DFT code, 3 runs (172 atoms): 43 to 107 s each on one H200.", "HSE06 relaxation and single point, in our DFT code, 2 runs (172 atoms): 23 to 26 s each on one H200.", "the whole cell's rough r²SCAN force constants, by finite differences, in our DFT code, 3 runs (172 atoms): 187 to 231 s each on one H200.", "HSE06 saddle search and single point, in our DFT code (172 atoms): 30 s on one H200.", "single points in r²SCAN, HSE06, DD-PBE0, HISS, with the search for lower states, in our DFT code, 2 runs (172 atoms): 42 to 53 s each on one H100."]}